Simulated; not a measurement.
{"step": "Al(CH3)3* → Al(CH3)2* + CH3*", "covered_by": "iPr-amd*, 1 in the cell, or 0.6 a nm²", "abbreviations": {"iPr-amd": "N,N'-diisopropylacetamidinate, C8H17N2"}, "face": "NiAl(110)", "about": "Part of a network of reactions for the thermal atomic layer deposition of NiAl on itself. The slab was cut from the crystal at rev-vdW-DF2's lattice (a = 2.881 Å), and is 6.2 Å thick, with its lowest 50% of atoms held and Al and Ni outermost. In rev-vdW-DF2 it had the lowest surface energy of 8 endings of 5 low-index faces that aren't polar, each in its smallest cell, at chemical potentials midway between those of the film's equilibria with its two neighbouring solids. In rev-vdW-DF2's tests of this slab with Cl, CO and an adatom, a finer k-mesh than the energies' moved an energy of adsorption by up to 0.02 eV (1.2%), a wider cell (where the site was the same) by 0.01 eV (1.1%), and more held layers by 0.04 eV (2.9%), where the percentages are of those energies' mean size.", "method": "Plane-wave PAW DFT in our DFT code. rev-vdW-DF2 made the structures and vibrations, from starts that learned potentials proposed, and r²SCAN+rVV10, optB88-vdW and RPBE are single points on those structures. optB88-vdW is close kin to rev-vdW-DF2, so their agreement shows little. RPBE has no dispersion, so it binds large fragments too weakly, to the slab and to each other. A star marks what is adsorbed. Energies are electronic, with no zero-point energy unless they say so. PET-MAD ran with D3 dispersion. The slab is Al56Ni56, with its lowest 56 atoms held, in a cell of 1.64 nm² by 25 Å, with a dipole correction. Its k-mesh is 2×2 shifted for structures and 3×3 for energies, which are extrapolated from a Gaussian smearing of 0.2 eV. Each energy had a search for lower electronic states. rev-vdW-DF2's also tested for a magnet, and the other methods have spin only where it found one. In a bond or a structure the slab's atoms are marked (s) and the layer's (l), and z is from the slab's highest atom under the layer alone. Atoms count as bonded within 1.22 times the sum of their covalent radii plus 0.1 Å, and hollows of different stacking aren't told apart. Wavenumbers are with the slab held still, so by the reduced mass the stretch of a bond to one of its atoms is too low, by up to about half where that atom is much the lighter. The layer is held still too, so the stretch of a heavy atom's bond to one of its light atoms can be several times too low. The layer's copies are spectators, and whatever the equation names is added to them. Every structure has that same count, which stay whole on the slab but are arranged anew, and its energy is taken against the layer alone, as its own search arranged it, which needn't be the lowest way. What is added can squeeze the spectators into the rest of a small cell, which can cost more than on a wide face at this coverage. Only a metal atom that is added, bare or in a complex, may bond to spectators, and not if one of its ligands is their like. Any other bond to one counts as another species, and so as another step. Whether such a layer would form, or last at a process's temperature, isn't tested here. Each reactant and product is at its lowest found, in a cell of its own with the whole layer. But Al(CH3)3* was sought by landing the free molecule, so a lower form may lie behind a barrier. A path may pass through such a form, and the values still count from the given one.", "the_layer_alone_in_rev-vdW-DF2": {"copies_by_their_bonds": {"N to 1 Al (×2)": 1}}, "search": "The learned potential PET-MAD began 18 scans and 40 guesses with the bonds half made, tried tops in 64 further arrangements of the spectators, and refined the lowest. DFT tried 3 of its lowest paths, and a lower one may exist. Moves between sites, of the spectators too, are taken to be faster than the step.", "known_errors": ["Against 15 barriers of small molecules on Ru, Rh, Ir and NiAl, derived from measurements (three are those of functionals that match molecular beams, one of them RPBE), the mean absolute error was 0.41 eV (46% of the mean size) in rev-vdW-DF2, 0.50 (55%) in r²SCAN+rVV10, 0.35 (39%) in optB88-vdW and 0.16 (18%) in RPBE. On average rev-vdW-DF2 put the 7 from the gas 0.56 eV (77%) too low, the 5 splittings on the surface 0.29 eV (31%) too low and the 3 recombinations 0.28 eV (22%) too high. In rev-vdW-DF2, 29 differences between them of over 0.2 eV (0.87 on average) were 58% off, and 86% had the right sign. So rev-vdW-DF2 missed our pass mark (0.2 eV and 25%, with differences under 50% off and 85% right in sign). RPBE met it. Trends between faces are barely tested. No measured case had a halogen, a precursor or a large ligand, or was on Mo or a silicide.", "In all 26 whole reactions that were checked against tabulated enthalpies (of metal halides, carbonyls and RuO₄), all four methods put the way from the gaseous precursor to the film too far uphill, by a mean 1.6 to 1.9 eV a molecule (47% to 57% of the mean size). Their spread doesn't show this error, and how it's shared among the steps is unknown.", "That check is of clean faces. Among spectators only two values were checked, water's binding among O on Ru and CO's barrier to burning among O on Rh (with 0.44 of a layer, against the measured 0.5), and the mean absolute error was 0.18 eV (20% of the mean size) in rev-vdW-DF2, 0.33 (37%) in r²SCAN+rVV10, 0.18 (21%) in optB88-vdW and 0.27 (30%) in RPBE. These are too few for a pass.", "A lower arrangement may exist. A fragment that is no step's reactant has seldom had such a start.", "Of 161 random states and tops on covered faces, a search twice as long from another seed found one lower by over 0.1 eV for 29 (18%), by 1.12 eV at most, and only a higher one for 25. It found one for 1 of the 2 that had none.", "In 14 random cases with no spin in the narrower cells, VASP's r²SCAN+rVV10 gave the saddles' heights over their two ends within 0.008 eV of this program's on average (1.0% of their mean size), and 0.04 eV at worst."], "outcome": "The top is a saddle that was converged on DFT's forces, with a negative curvature along its mode. DFT relaxations from its two sides gave the structures before and after it. Those could stop at 0.05 eV/Å, so either may be a shelf and no true minimum.", "top_above_the_reactants_eV": {"covered": {"rev-vdW-DF2": 0.14, "r²SCAN+rVV10": 0.07, "optB88-vdW": 0.22, "RPBE": 0.34, "range": "0.27 eV, 140% of their mean size (0.15 eV without RPBE)"}, "clean": {"rev-vdW-DF2": 0.13, "r²SCAN+rVV10": 0.06, "optB88-vdW": 0.21, "RPBE": 0.19}}, "top_above_the_free_molecule_eV": {"covered": {"rev-vdW-DF2": -0.82, "r²SCAN+rVV10": -1.04, "optB88-vdW": -0.81, "RPBE": 0.41, "range": "1.45 eV, 188% of their mean size (0.23 eV without RPBE)", "signs": "differ, but only by RPBE's"}, "clean": {"rev-vdW-DF2": -0.78, "r²SCAN+rVV10": -1.02, "optB88-vdW": -0.73, "RPBE": 0.24}}, "rise_of_the_top_from_the_clean_face_eV": {"rev-vdW-DF2": -0.04, "r²SCAN+rVV10": -0.02, "optB88-vdW": -0.08, "RPBE": 0.17, "range": "0.25 eV, of values near zero (0.06 eV without RPBE)", "signs": "differ, but only by RPBE's"}, "entrance": "PET-MAD pressed the molecule through the layer onto the slab and lifted it off in several ways, and DFT relaxed only the highest point of the lowest one or two, with the height of its centre held and springs that keep its bonds from stretching far, which can raise it. A point whose layer then moved by over 0.8 Å is passed over, so the easiest way in may be lower. It lay 6.5 Å from the slab, and at -0.13 eV against the free molecule in rev-vdW-DF2. So no clear barrier over the gas was seen, but the potential may hide one further in. The layer moved by up to 0.5 Å in that relaxation, so a point further in may lie higher.", "rates": {"about": "By transition-state theory, at kT/h over the highest in free energy of the top and the two sides, with no tunnelling, diffusion or count of equivalent paths. Where two fragments meet, a constant is per site, and is to be multiplied by both coverages. The adsorbate's atoms vibrate harmonically on a rigid slab, with imaginary modes and those under 50 cm⁻¹ raised to that, which understates the entropy of what is loosely bound. They leave out the layer's own vibrations and the entropy of its arrangements. The products apart have no energy here, so no rise to them is counted.", "°C": [200, 300, 400], "forward": {"rev-vdW-DF2_zero_point_change_to_the_top_eV": -0.03, "rev-vdW-DF2_prefactor_over_the_top_at_300_°C_per_s": "5.1e+12", "log10_rate_constant_per_s": {"rev-vdW-DF2": [11.5, 11.7, 11.9], "r²SCAN+rVV10": [12.2, 12.3, 12.4], "optB88-vdW": [10.7, 11.1, 11.3], "RPBE": [9.4, 10.0, 10.4], "range": [2.8, 2.3, 2.0], "range_without_RPBE": [1.5, 1.2, 1.1]}}, "from_the_gas": {"about": "Of an ideal gas that is trapped at every collision, and then either leaves or takes this step, on 15 sites a nm². It assumes a free way to where the path begins, which may be a ready hole in the layer, so the real chance may be orders of magnitude lower.", "collisions_per_site_and_s_at_10_Pa": [9500.0, 8600.0, 8000.0], "log10_chance_per_collision_if_the_way_in_is_free": {"rev-vdW-DF2": [0.0, 0.0, -0.1], "r²SCAN+rVV10": [0.0, 0.0, 0.0], "optB88-vdW": [0.0, 0.0, -0.1], "RPBE": [-9.9, -9.0, -8.4], "range": [9.9, 9.0, 8.4], "range_without_RPBE": [0.0, 0.0, 0.1]}}}, "in_rev-vdW-DF2": {"apart": {"Al(CH3)3*": "Al to 2 Al and 2 Ni; C to 1 Al"}, "along_the_path": {"before": {"eV_against_the_top_on_the_structures_mesh": -0.1, "parting_Al1–C2_Å": 2.29, "bonded": "Al to 2 Al and 2 Ni; C to 1 Ni"}, "top": {"eV_against_the_top_on_the_structures_mesh": 0.0, "parting_Al1–C2_Å": 3.01, "bonded": "Al to 2 Al and 2 Ni; C to 1 Ni"}, "after": {"eV_against_the_top_on_the_structures_mesh": -0.08, "parting_Al1–C2_Å": 3.68, "bonded": "Al to 2 Al and 2 Ni; C to 1 Al and 2 Ni"}}, "at_the_top": {"bonds_to_the_slab_Å": {"Al1–Ni(s)": [2.42, 2.74], "Al1–Al(s)": [2.94, 2.99], "C2–Ni(s)": [2.07]}, "own_bonds_Å": {"Al1–C6": 2.0, "Al1–C10": 1.99}, "bader_charge_e": 0.09, "bader_charges_e": {"Al1": 1.95, "C2": -0.39, "C6": -0.7, "C10": -0.7}, "work_function_eV": {"the_layer_alone": 3.99, "with_it": 3.98}, "wavenumbers_cm-1": "33i 62 66 95 108 110 128 149 154 171 236 273 363 544 552 562 592 625 631 667 723 1156 1163 1194 1347 1384 1388 1391 1399 1404 2703 2896 2904 2908 2966 2970 2975 2989 2992", "to_the_nearest_spectators_Å": ["H4–H(l) 2.37"], "structure_Å": "Al1 0.00 0.00 1.83; C2 -2.26 -1.97 1.58; H3 -3.27 -2.46 1.63; H4 -1.58 -2.66 2.09; H5 -2.39 -1.09 2.24; C6 -0.98 1.29 3.00; H7 -1.67 2.00 2.51; H8 -0.20 1.91 3.49; H9 -1.53 0.75 3.79; C10 0.97 -1.29 3.00; H11 1.87 -0.77 3.38; H12 0.35 -1.55 3.87; H13 1.33 -2.22 2.53; Al(s) -1.46 1.46 -0.26; Al(s) 0.95 -1.91 -0.27; Ni(s) 0.87 0.58 -0.35; Ni(s) -1.51 -1.12 -0.16; H(l) -1.26 -4.93 2.73"}}, "notes": ["Some of the clean face's values are from a cell of another width."], "run_times": ["a search for a fragment's layers with the learned potential PET-MAD (274 atoms): 4,321 s on 16 vCPUs (AMD EPYC).", "anneals by molecular dynamics, and relaxations with a learned potential, and not DFT (139 atoms): 133 s on one shared H100.", "relaxations with a learned potential, and not DFT (139 atoms): 2 s on one shared H100.", "rev-vdW-DF2 relaxation of a slab in our DFT code, 5 runs (139 atoms): 253 to 486 s each on 16 vCPUs (AMD EPYC).", "rev-vdW-DF2 single point on a slab in our DFT code, with a search for lower electronic states, 4 runs (139 to 152 atoms): 71 to 845 s each on 16 vCPUs (AMD EPYC, Intel Xeon).", "a search for a fragment's poses with the learned potential PET-MAD (125 atoms): 1,481 s on 16 vCPUs (Intel Xeon).", "a search for a step's saddles with the learned potential PET-MAD, 2 runs (125 to 152 atoms): 1,194 to 1,384 s each on 16 vCPUs (AMD EPYC).", "a search for a fragment's poses among spectators with the learned potential PET-MAD (152 atoms): 1,567 s on 16 vCPUs (AMD EPYC).", "rev-vdW-DF2 search for a saddle and its ends in our DFT code, with the learned potential PET-MAD choosing the steps (152 atoms): 1,989 s on 16 vCPUs (Intel Xeon).", "r²SCAN+rVV10 single point on a slab in our DFT code, with a search for lower electronic states, 2 runs (139 to 152 atoms): 376 to 424 s each on 16 vCPUs (Intel Xeon).", "optB88-vdW single point on a slab in our DFT code, with a search for lower electronic states, 2 runs (139 to 152 atoms): 91 to 195 s each on 16 vCPUs (AMD EPYC).", "RPBE single point on a slab in our DFT code, with a search for lower electronic states, 2 runs (139 to 152 atoms): 117 to 128 s each on 16 vCPUs (AMD EPYC).", "rev-vdW-DF2 force constants of an adsorbate by finite differences in our DFT code, 3 runs (152 atoms): 790 to 2,653 s each on 16 vCPUs (AMD EPYC, Intel Xeon)."]}